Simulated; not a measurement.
{"formula": "Ge2S3I2", "space_group": "P-3", "property": "electric field gradients and quadrupole couplings", "method": {"name": "r²SCAN+rVV10", "program": "dft", "known_error": "In our tests on 74 crystals, 83 quadrupole couplings of various elements lay typically 10% from the measured ones, and within 25% four times in five, though small ones can be far off."}, "notes": ["The gradients are for atoms at rest. Vzz is the tensor's principal value of largest size. A coupling is the size of eQVzz/h, for the isotope's tabulated quadrupole moment Q (Stone, IAEA, INDC(NDS)-0833, 2021). A site's number counts its element's sites in the structure's order.", "Spin–orbit coupling is left out, which can move the gradients at and beside I. In our tests it moved some heavy elements' by next to nothing, and Bi's in Bi₂Se₃ by over half.", "The remaining notes are on the crystal's structure and ground state.", "In a crystal of molecules, the gap in r²SCAN+rVV10 was typically 35 to 45% narrower than by G₀W₀ in our tests.", "With spin–orbit coupling a gap in r²SCAN+rVV10 is usually too narrow, so it needn't be nearer the real one than the gap without."], "caution": "The crystal's structure or ground state is in some doubt; see the notes after the results.", "values": {"sites": {"Ge1": {"Vzz_1e21_V_per_m2": 2.64, "asymmetry": 0.0, "isotope": "73Ge", "quadrupole_coupling_size_MHz": 12.5, "highest_NQR_line_MHz": 2.08}, "Ge2": {"Vzz_1e21_V_per_m2": 3.7, "asymmetry": 0.26, "isotope": "73Ge", "quadrupole_coupling_size_MHz": 17.5, "highest_NQR_line_MHz": 2.91}, "S1": {"Vzz_1e21_V_per_m2": -19.8, "asymmetry": 0.35, "isotope": "33S", "quadrupole_coupling_size_MHz": 33.3, "highest_NQR_line_MHz": 17.0}, "S2": {"Vzz_1e21_V_per_m2": -20.2, "asymmetry": 0.36, "isotope": "33S", "quadrupole_coupling_size_MHz": 33.9, "highest_NQR_line_MHz": 17.3}, "I1": {"Vzz_1e21_V_per_m2": 90.0, "asymmetry": 0.0, "Vzz_axis": "along c (towards a neighbouring Ge)", "isotope": "127I", "quadrupole_coupling_size_MHz": 1498, "highest_NQR_line_MHz": 449}, "I2": {"Vzz_1e21_V_per_m2": 86.2, "asymmetry": 0.02, "Vzz_axis": "towards a neighbouring Ge", "isotope": "127I", "quadrupole_coupling_size_MHz": 1434, "highest_NQR_line_MHz": 430}}}, "structure": {"cell": {"a": 10.572, "c": 9.447}, "sites": [["Ge", "2d", "1/3", "2/3", 0.0646], ["Ge", "6g", 0.1753, 0.4599, 0.7671], ["S", "6g", 0.1094, 0.6139, 0.6787], ["S", "6g", 0.1616, 0.4427, 1.0012], ["I", "2d", "1/3", "2/3", 0.3289], ["I", "6g", -0.0107, 0.2113, 0.6806]], "relaxed_in": "r²SCAN+rVV10", "starting_structure": "a calculated one from the Materials Project"}, "ground_state": {"method": "r²SCAN+rVV10", "program": "dft", "energy_above_hull_meV_per_atom": 7, "magnetic_order": "none"}, "notes_on_the_results": {"notes": ["By Löwdin's projections, I1's p orbital along the axis of Vzz holds 1.27 electrons, and the two across it 1.92 each on average; I2's p orbital along the axis of Vzz holds 1.29 electrons, and the two across it 1.91 each on average. These counts move charge from anions to cations, so they compare only between sites with like neighbours, and to about 0.03 electron. In our tests such counts followed large changes of a gradient, but not always those of about 10%.", "The remaining notes are on the crystal's structure and ground state.", "The ground state's band edges weren't searched for again with spin–orbit coupling, so its gap with that may be too wide."]}, "run_times": {"this_property": ["r²SCAN+rVV10 single point with electric field gradients (28 atoms, 4×4×4 k-mesh): 31 s on 16 vCPUs (Intel Xeon).", "r²SCAN+rVV10 single point (28 atoms, 4×4×4 k-mesh): 39 s on 16 vCPUs (Intel Xeon).", "Together these used 19 vCPU-minutes."]}}